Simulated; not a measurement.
{"formula": "C11H9NO4", "space_group": "P-1", "property": "refractive index and optical absorption", "method": {"name": "r²SCAN+rVV10 by independent particles, moved to HSE06's gap, without excitons, local fields, phonons or spin–orbit coupling", "program": "dft", "known_error": "In our tests on three crystals of molecules or rare-gas atoms the refractive index was 6 to 9% too high, partly because their relaxed cells are denser than the measured ones."}, "notes": ["Local fields, which are strong in a molecule or a molecular ion, would lower the index most along its bonds, and can halve the birefringence, though they hardly changed a carbonate's.", "The onsets rest on HSE06's gap, which is too narrow in such crystals, and leave out excitons, which lower a real edge and so take back much of that error, or reverse it. In our two tests, that gap lay 0.3 and 0.4 eV above the measured edge of absorption.", "Coordinates of k are in the reciprocal axes of the conventional cell.", "The remaining notes are on the crystal's structure and ground state.", "In a crystal of molecules, the gap in r²SCAN+rVV10 was typically 35 to 45% narrower than by G₀W₀ in our tests."], "structure": {"cell": {"a": 5.333, "b": 9.663, "c": 9.537, "alpha": 73.06, "beta": 77.23, "gamma": 81.7}, "sites": [["C", "2i", 0.0226, 0.1249, 0.2519], ["C", "2i", 0.0557, 0.373, 0.7994], ["C", "2i", 0.0406, 0.863, 0.2646], ["C", "2i", 0.0568, 0.9891, 0.7839], ["C", "2i", 0.0844, 0.2167, 0.8023], ["C", "2i", 0.2069, 0.0926, 0.3414], ["C", "2i", 0.1967, 0.5774, 0.1148], ["C", "2i", 0.2228, 0.8338, 0.36], ["C", "2i", 0.2446, 0.1165, 0.8844], ["C", "2i", 0.3007, 0.949, 0.3956], ["C", "2i", 0.3396, 0.688, 0.4209], ["H", "2i", 0.0577, 0.7648, 0.7891], ["H", "2i", 0.0809, 0.4464, 0.6871], ["H", "2i", 0.2062, 0.3937, 0.8511], ["H", "2i", 0.2755, 0.1787, 0.3707], ["H", "2i", 0.3058, 0.8859, 0.9326], ["H", "2i", 0.3675, 0.1357, 0.9515], ["H", "2i", 0.3986, 0.4046, 0.0798], ["H", "2i", 0.4429, 0.9236, 0.4662], ["H", "2i", 0.4584, 0.4276, 0.4359], ["O", "2i", 0.2351, 0.4354, 0.1432], ["O", "2i", 0.3275, 0.5831, 0.3732], ["O", "2i", 0.3481, 0.6595, 0.0221], ["O", "2i", 0.4602, 0.675, 0.5314], ["N", "2i", 0.23, 0.9812, 0.873]], "relaxed_in": "r²SCAN+rVV10", "starting_structure": "a measured one from the Crystallography Open Database"}, "values": {"refractive_index_at_long_wavelengths": 1.83, "electronic_permittivity": 3.33, "refractive_index_at_589_nm": 1.91, "refractive_index_at_589_nm_by_polarisation": {"at 48° from c": 1.58, "along b": 2.03, "at 36° from a": 2.08}, "birefringence_at_long_wavelengths": 0.397, "birefringence_at_589_nm": 0.497, "abbe_number": 11, "onset_of_direct_absorption_at_1_per_μm_eV": 3.09, "onset_above_band_gap_eV": 0.09, "onset_of_direct_absorption_at_10_per_μm_eV": 3.29, "direct_absorption_at_589_nm_per_μm": 0, "efficiency_of_an_ideal_solar_cell_0.5_μm_thick_by_direct_absorption_percent": 3.7}, "ground_state": {"method": "r²SCAN+rVV10", "program": "dft", "energy_above_hull_meV_per_atom": 176, "magnetic_order": "none"}, "notes_on_the_results": {"notes": ["Every transition is moved up by 0.66 eV, which makes the least direct gap 3.00 eV, as in HSE06. That is also its band gap.", "The transition across r²SCAN+rVV10's least direct gap, at the zone-boundary point k = (0.5, 0, 0), is forbidden or nearly so: its Kane energy 2|p|²/m is under 0.01 eV. The first transition at that point whose mean Kane energy is 1 eV or more lies 0.53 eV higher.", "Some polarisation reaches 1 per μm at 3.05 eV, and at 3.66 eV all of them do, a spread of 0.61 eV. The first polarisation lies at 37° from a and the last at 35° from c, 76° apart.", "Up to 10 eV, the mean ε₂, smoothed by 0.1 eV, has peaks of 2.5 at 4.3 eV, 3.0 at 5.6 eV, 2.4 at 6.4 eV and 2.0 at 8.0 eV.", "Sunlight (AM1.5G) offers 1.9 mA/cm² above the band gap of 3.00 eV, of which a film 500 nm thick on a mirror, with no reflection at its front, absorbs 1.5. With only the radiative loss of a perfect absorber with that gap, a film's efficiency would be 3.7%.", "The remaining notes are on the crystal's structure and ground state.", "Its volume ends 8% smaller than in the measured structure from which it began. The calculation leaves out thermal and zero-point expansion."]}, "run_times": {"this_property": ["HSE06 single point with band energies (50 atoms, 24 k-points, bands at 4 k-points): 41 s on 32 vCPUs (Intel Xeon).", "r²SCAN+rVV10 single point with independent-particle optics (50 atoms, 48 k-points, 12-point k-mesh for the optics, 197 bands, k·p interpolation between the k-points): 43 s on 16 vCPUs (Intel Xeon).", "r²SCAN+rVV10 single point with independent-particle optics (50 atoms, 48 k-points, 1 k-point for the optics, 64 empty bands): 25 s on 16 vCPUs (Intel Xeon).", "Together these used 40 vCPU-minutes."]}}